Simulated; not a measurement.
{"series": "Ti(cyclo[CCHCHCHCH])* → Ti* + cyclo[CCHCHCHCH]* on C54-TiSi₂(111)", "what_changes": "the layer that covers the face", "about": "These values are gathered from the members' own records, and the series may have further members that aren't given here. A pair of members is compared in the methods that have both. The methods disagree on it if two put it in opposite orders, each by more than any stated margin, and it's otherwise too close to tell if one is within that margin. Signs are counted likewise. A percentage is null where the mean size is within the margin. Agreement between methods doesn't show that they're right.", "quantities": [{"quantity": "the top above the reactants, in eV", "methods_and_checks": ["Plane-wave PAW DFT. rev-vdW-DF2 made the structures and vibrations, from starts that learned potentials proposed, and r²SCAN+rVV10, optB88-vdW and RPBE are single points on those structures. optB88-vdW is close kin to rev-vdW-DF2, so their agreement shows little. RPBE has no dispersion, so it binds large fragments too weakly, to the slab and to each other. A star marks what is adsorbed. Energies are electronic, with no zero-point energy unless they say so. PET-MAD ran with D3 dispersion. A covered cell keeps its whole layer, and no barrier to getting through that is counted. Against 15 barriers of small molecules on Ru, Rh, Ir and NiAl, derived from measurements (three are those of functionals that match molecular beams, one of them RPBE), the mean absolute error was 0.41 eV (46% of the mean size) in rev-vdW-DF2, 0.50 (55%) in r²SCAN+rVV10, 0.35 (39%) in optB88-vdW and 0.16 (18%) in RPBE. On average rev-vdW-DF2 put the 7 from the gas 0.56 eV (77%) too low, the 5 splittings on the surface 0.29 eV (31%) too low and the 3 recombinations 0.28 eV (22%) too high. In rev-vdW-DF2, 29 differences between them of over 0.2 eV (0.87 on average) were 58% off, and 86% had the right sign. So rev-vdW-DF2 missed our pass mark (0.2 eV and 25%, with differences under 50% off and 85% right in sign). RPBE met it. Trends between faces are barely tested. No measured case had a halogen, a precursor or a large ligand, or was on Mo or a silicide. That check is of clean faces. Among spectators only two values were checked, water's binding among O on Ru and CO's barrier to burning among O on Rh (with 0.44 of a layer, against the measured 0.5), and the mean absolute error was 0.18 eV (20% of the mean size) in rev-vdW-DF2, 0.33 (37%) in r²SCAN+rVV10, 0.18 (21%) in optB88-vdW and 0.27 (30%) in RPBE. These are too few for a pass."], "members": [{"member": "none", "rev-vdW-DF2": 2.37, "r²SCAN+rVV10": 2.42, "optB88-vdW": 2.28, "RPBE": 1.99}, {"member": "Ti(Cp)*, 4 in the cell, or 2.2 a nm² (Cp is cyclopentadienyl, C5H5)", "note": "On the lowest proposed path DFT couldn't converge this step's saddle, so the barrier is only an estimate, which may be too high or too low. Its own record lists doubts.", "rev-vdW-DF2": 2.06, "r²SCAN+rVV10": 1.95, "optB88-vdW": 2.02, "RPBE": 2.01}, {"member": "Si*, 12 in the cell, or 8.8 a nm²", "note": "The saddle's mode hardly changes the reacting Ti–C distance, so it's mainly another motion, such as a turn, a slide or an approach to the slab. Its own record lists doubts.", "rev-vdW-DF2": 2.89, "r²SCAN+rVV10": 3.1, "optB88-vdW": 2.79, "RPBE": 2.77}], "agreement": {"margin": 0.05, "all methods but RPBE": {"on_each_member's_sign": {"agree": 3, "disagree": 0}, "on_each_pair's_order": {"agree": 3, "disagree": 0}}, "all methods": {"on_each_member's_sign": {"agree": 3, "disagree": 0}, "on_each_pair's_order": {"agree": 2, "disagree": 0, "too_close_to_tell": 1}}, "r²SCAN+rVV10 against rev-vdW-DF2": {"on_each_member's_sign": {"agree": 3, "disagree": 0}, "on_each_pair's_order": {"agree": 3, "disagree": 0}, "mean_difference": 0.05, "mean_absolute_difference_as_percent_of_the_mean_size": 5.1, "mean_absolute_difference_in_changes_between_members_as_percent_of_their_mean_size": 38.6}, "optB88-vdW against rev-vdW-DF2": {"on_each_member's_sign": {"agree": 3, "disagree": 0}, "on_each_pair's_order": {"agree": 3, "disagree": 0}, "mean_difference": -0.0767, "mean_absolute_difference_as_percent_of_the_mean_size": 3.1, "mean_absolute_difference_in_changes_between_members_as_percent_of_their_mean_size": 7.2}, "RPBE against rev-vdW-DF2": {"on_each_member's_sign": {"agree": 3, "disagree": 0}, "on_each_pair's_order": {"agree": 2, "disagree": 0, "too_close_to_tell": 1}, "mean_difference": -0.183, "mean_absolute_difference_as_percent_of_the_mean_size": 7.5, "mean_absolute_difference_in_changes_between_members_as_percent_of_their_mean_size": 39.8}}}]}